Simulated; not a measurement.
{"formula": "DyCo2B2", "space_group": "I4/mmm", "property": "optical response and colour of a metal", "method": {"name": "r²SCAN", "program": "our DFT code", "known_error": "In our tests on 21 metals, its reflectance near 633 nm missed the measured one by 4 percentage points in the median, but by 19 to 28 in copper, TiN and AuAl₂, and in an earlier test by 38 in VN."}, "notes": ["The spectrum is that of independent particles, without local fields or spin–orbit coupling. The free electrons' damping isn't calculated, but taken as 0.1 eV. The transitions between bands are smeared by 0.1 eV, and their lifetimes, which would smooth peaks and dips, are left out.", "A reflectance is a flat surface's at normal incidence, and the colour is that of its mirror reflection in daylight. They and ε are means over polarisations. The film is free-standing and has that mean ε, and the sunlight is AM1.5G. The sphere is far smaller than the wavelength, and a value for a range is a mean over photon energy.", "The 4f electrons of Dy are held in the core, so every transition from or to them is missing.", "The lowest plasmon is taken as the first energy at which ε₁ rises through zero with an ε₂ under 2, or under 5 if that zero is sharp. The strongest peak of energy loss can lie far higher. Over 8 eV ε₁ often grazes zero, so the plasmon can be many eV wide, and another zero could have counted. Its energy hasn't been tested against measurement.", "The remaining notes are on the crystal's structure and ground state.", "Dy is calculated as trivalent, with its 4f electrons held in the core, so their moment and levels are left out. Its PAW file is pslibrary's, regenerated with an added f projector that was set by agreement with VASP."], "caution": "The crystal's structure or ground state is in some doubt; see the notes after the results.", "values": {"unscreened_plasma_energy_of_free_electrons_eV": 4.4, "least_unscreened_plasma_energy_over_polarisations_eV": 3.93, "polarisation_of_plasmon_and_onset": "along c", "lowest_plasmon_eV": 14.7, "interband_onset_eV": null, "reflectance_percent": {"450 nm": 41, "550 nm": 48, "633 nm": 51, "650 nm": 51}, "permittivity_at_633_nm": {"ε1": 2.9, "ε2": 16}, "interband_ε2": {"0.5 eV": 19, "0.75 eV": 20, "1 eV": 31, "1.25 eV": 25, "1.5 eV": 17, "2 eV": 17, "3 eV": 8.9, "5 eV": 8.3}, "colour_CIELAB": {"L*": 75, "a*": 1, "b*": 9, "C*": 9}, "sunlight_absorbed_by_an_opaque_piece_percent": 47, "daylight_through_a_10_nm_film_percent": 30, "width_of_hyperbolic_range_eV": 0.0, "absorption_of_a_small_sphere_in_water_um2_per_um3": {"400 to 700 nm": 20, "700 to 1350 nm": 6.1}, "mean_interband_ε2_from_800_to_2500_nm": 23}, "structure": {"cell": {"a": 3.529, "c": 9.35}, "sites": [["Dy", "2a", 0, 0, 0], ["Co", "4d", 0, 0.5, 0.25], ["B", "4e", 0, 0, 0.3464]], "relaxed_in": "r²SCAN", "starting_structure": "a calculated one from the Materials Project"}, "ground_state": {"method": "r²SCAN", "program": "our DFT code", "energy_above_hull_meV_per_atom": 0, "magnetic_order_without_4f_moments": "none"}, "notes_on_the_results": {"notes": ["The free electrons' plasma energy is 4.40 eV (3.9 across c and 5.2 along c). The plasmon is given for light polarised along c, where the crystal conducts best. That polarisation's ε₁ first rises through zero at 2.45 eV, but with an ε₂ of 6.4 that is too damped to count as a plasmon. The lowest zero that is sharp, or has little loss, is the plasmon at 14.70 eV.", "Up to 8 eV, the mean ε₂ of the transitions between bands has local peaks of 31 at 1.0 eV and 11 at 4.7 eV. For light polarised along c, the ε₂ of the transitions between bands is already over 1 at 0.3 eV, the lowest energy that is looked at, so no onset is given. A clear window, in which it stays under 1 just above the plasmon, is looked for only where the plasmon lies under 5 eV.", "At 633 nm, by axis, ε is 6.4 + 20i across c and −4.0 + 8.0i along c. Depending on the polarisation, it reflects 50% across c and 52% along c, a contrast of 2 points.", "Between 0.5 and 5 eV, a small sphere of it in water absorbs with its most prominent peak at 4.32 eV, where its cross-section for each volume is 40 μm² per μm³ and ε is 0.16 + 7.9i for the polarisation that absorbs most. By 5 eV that cross-section has risen further, to 61. The sphere's plasmon needs ε₁ near −3.5 and a small ε₂.", "From 0.72 eV to 2.18 eV, ε₁ is negative for one polarisation and positive for another, and that is the widest of several such stretches. But to count as hyperbolic it has to be larger in size than ε₂ in both, and no such range is 0.05 eV wide. Within that stretch it comes nearest at 1.92 eV, where ε is 6.4 + 19i across c and −4.6 + 8.3i along c.", "The remaining notes are on the crystal's structure and ground state.", "Learned potentials relaxed some other structures of this formula and put them higher, and DFT didn't calculate them, so one may still be lower."]}, "run_times": {"this_property": ["Our DFT code, r²SCAN single point with independent-particle optics (5 atoms, 972 k-points, 35 empty bands): 2.8 min on 4 vCPUs (AMD EPYC)."]}}